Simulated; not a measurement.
{"formula": "Sc8NiGa2", "space_group": "C2/m", "property": "plasma frequency and Fermi velocity", "method": {"name": "r²SCAN", "program": "The DFT code and BoltzTraP2 26.3.1", "known_error": "In our tests on 28 metals, its plasma frequencies missed the measured ones by 13% in the median and were mostly too high, most of all in the magnets Fe and FeSn, at 1.7 and 2.6 times the measured."}, "notes": ["BoltzTraP2 interpolated the bands from 363 irreducible k-points. The sums over the Fermi surface are at 300 K, without spin–orbit coupling. The plasma frequency is Drude's, unscreened. All electrons are taken to have one mean free path λ, which isn't calculated. Correlations that make electrons heavier are left out.", "These are the figures of the magnetic order that is given, and can change much with that order.", "The remaining notes are on the crystal's structure and ground state.", "r²SCAN can give a metal moments that are too large, or that the real one lacks, and can choose the wrong order."], "caution": "The crystal's structure or ground state is in some doubt; see the notes after the results.", "values": {"plasma_frequency_eV": 1.46, "rms_fermi_velocity_1e5_m_per_s": 1.46, "resistivity_times_mean_free_path_1e-16_ohm_m2": 35.6, "lowest_plasma_frequency_eV": 1.02, "highest_plasma_frequency_eV": 1.85, "resistivity_times_mean_free_path_along_best_axis_1e-16_ohm_m2": 23.4, "resistivity_times_mean_free_path_along_worst_axis_1e-16_ohm_m2": 61.7}, "structure": {"cell": {"a": 17.046, "b": 4.584, "c": 6.106, "beta": 104.74}, "sites": [["Sc", "4i", 0.0897, 0, 0.4579], ["Sc", "4i", 0.1512, 0, 0.982], ["Sc", "4i", 0.2893, 0, 0.6854], ["Sc", "4i", 0.4784, 0, 0.2158], ["Ni", "2a", 0, 0, 0], ["Ga", "4i", 0.3166, 0, 0.2528]], "relaxed_in": "r²SCAN", "starting_structure": "a calculated one from the Alexandria database"}, "ground_state": {"method": "r²SCAN", "program": "dft", "energy_above_hull_meV_per_atom": 86, "magnetic_order": "antiferromagnetic"}, "notes_on_the_results": {"notes": ["The plasma frequency is 1.85 eV at 4° from c, 1.39 at 4° from the normal to the bc plane and 1.02 along b, with a root mean square of 1.46. On their own k-mesh, these sums have 0.80 states per eV and atom at the Fermi level.", "The resistivity times λ is 23.4 × 10⁻¹⁶ Ω m² at 4° from c, 39.6 at 4° from the normal to the bc plane and 61.7 along b, with a harmonic mean of 35.6.", "The remaining notes are on the crystal's structure and ground state.", "Against the structure on which the magnetic orders were first compared, the lowest one's relaxation strains the crystal by up to 1.3% and shifts atoms by up to 0.06 Å."]}, "run_times": {"this_property": ["r²SCAN single point with band energies, 5 runs (22 atoms, 196 k-points, spin-polarised): from 1.9 min (bands at 136 k-points) to 3.6 min (bands at 320 k-points) on 16 vCPUs, summing to 14 min.", "BoltzTraP2, band interpolation and Boltzmann transport, 3 runs (22 atoms): from 4 s (28 bands, 52 irreducible k-points) to 5 s (28 bands, 363 irreducible k-points) on 4 vCPUs (AMD EPYC), summing to 14 s.", "Together these used 3.7 vCPU-hours."]}}